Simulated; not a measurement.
{"formula": "WCo7", "space_group": "P-6m2", "property": "core-level shift in X-ray photoemission", "of": {"line": "W 4f", "reference": "tungsten, in space group 229"}, "method": {"name": "r²SCAN without spin–orbit coupling, with a core electron lifted to the Fermi level on one atom in a supercell of 48 atoms, and the valence electrons relaxed (ΔSCF). Our own script subtracts the reference crystal's result", "program": "VASP 6.6.1", "known_error": "Our only tests on magnets were ten lines of Fe, Co, Ni, NiO, Co₃Sn₂S₂, CuBi₂O₄ and VN (to which r²SCAN gives moments), of which divalent Cu's lay 1.5 eV below the measured one, and the others from 0.7 below to 0.4 above, while in ionic oxides without moments most lines were about 1 eV too high."}, "notes": ["A positive shift is a higher binding energy than the reference's. The initial-state part is from the level's depth in the ground state, and the screening part is positive where the hole is screened less well than in the reference. Satellites, vibrations and surfaces are left out.", "The level's depth is from the crystal's own cell, and the screening part from two runs of the supercell with the same settings, with the hole and without. There the hole's atom is a species of its own, and the others may have softer PAW files.", "The reference was calculated at its measured structure.", "The remaining notes are on the crystal's structure and ground state.", "r²SCAN puts the magnetic metals Cr, Fe and Co too low in energy beside many of their compounds, so one that has been made can seem unstable, most of all where that element is among its competing phases.", "r²SCAN can give a metal moments that are too large, or that the real one lacks, and can choose the wrong order."], "values": {"binding_energy_from_the_fermi_level_eV": 31.28, "binding_energy_shift_eV": -0.12, "initial_state_part_eV": 0.12, "screening_part_eV": -0.24, "counted_from": "the Fermi level", "reference_counted_from": "the Fermi level"}, "structure": {"cell": {"a": 5.03, "c": 4.048}, "sites": [["W", "1a", 0, 0, 0], ["Co", "1d", "1/3", "2/3", 0.5], ["Co", "3j", 0.4991, 0.5009, 0], ["Co", "3k", 0.8277, 0.1723, 0.5]], "relaxed_in": "r²SCAN", "starting_structure": "an ordered model of a disordered alloy, made by putting other elements into a structure from the Materials Project or the Crystallography Open Database and relaxing it with the learned potential PET-OMat"}, "ground_state": {"method": "r²SCAN", "program": "our DFT code", "energy_above_hull_meV_per_atom": 161, "magnetic_order": "ferromagnetic"}, "notes_on_the_results": {"notes": ["The spins were started in the crystal's ferromagnetic order. The reference, tungsten, is calculated with no moments allowed, so any shift includes what the moments themselves do. The calculated moment on W, if it is real, would split the line into a multiplet. That is left out, since the level is averaged over both spins, so a spectrum's tallest peak may lie elsewhere. The hole changes its atom's valence moment from 0.5 to 0.1 μB. A real line then has satellites, and this is the energy of its best screened part."]}, "run_times": {"this_property": ["VASP, r²SCAN ground state with its core levels, 2 runs: 26 s (1 atom, 24×24×24 k-mesh) and 5.0 min (8 atoms, 1,200 k-points, spin-polarised) on 16 vCPUs.", "VASP, r²SCAN ΔSCF core-level binding energy from a ground state and a core-hole run, 2 runs (4×4×4 k-mesh): 5.2 min (27 atoms) and 37 min (48 atoms, spin-polarised) on 16 vCPUs.", "Together these used 13 vCPU-hours.", "Its runs, timed or not, include those on its reference."]}}